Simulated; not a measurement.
{"formula": "Cr2Co3Ir3", "space_group": "Pm", "property": "Bader charges", "method": {"name": "r²SCAN, with Bader's analysis of the density", "program": "our DFT code", "known_error": "In our tests on over 100 crystals, our DFT code's and VASP's mean charges of an element differed by 0.01 e in the median, and by about 0.3 e at most, in perchlorates, where our DFT code's match a calculation with all the electrons."}, "notes": ["Sites are numbered by element in the order of the structure's list, and are given only where an element's atoms differ by 0.05 e or more.", "A Bader charge is not an oxidation state: in a salt it's usually smaller, and in an alloy it also counts how the atoms share the space.", "Our own script averages the atoms' charges, and gives any maximum of the density on a bond between two like atoms of a non-metal or metalloid to those atoms.", "Electrons between the atoms, as in an electride, count as an atom's unless the density has a maximum there.", "The values leave out spin–orbit coupling.", "The remaining notes are on the crystal's structure and ground state.", "r²SCAN puts the magnetic metals Cr, Fe and Co too low in energy beside many of their compounds, so one that has been made can seem unstable, most of all where that element is among its competing phases.", "r²SCAN can give a metal moments that are too large, or that the real one lacks, and can choose the wrong order."], "structure": {"cell": {"a": 5.246, "b": 4.211, "c": 5.235, "beta": 118.4}, "sites": [["Cr", "1a", 0, 0, 0], ["Cr", "1b", 0.3253, 0.5, 0.6776], ["Co", "1a", 0.4977, 0, 0.5055], ["Co", "1a", 0.5076, 0, 1.0102], ["Co", "1b", 0.8184, 0.5, 0.1672], ["Ir", "1a", -0.0032, 0, 0.4917], ["Ir", "1b", 0.3285, 0.5, 0.1749], ["Ir", "1b", 0.8146, 0.5, 0.6714]], "relaxed_in": "r²SCAN", "starting_structure": "a calculated one from the Open Quantum Materials Database"}, "values": {"mean_charges_e": {"Cr": 0.97, "Co": 0.19, "Ir": -0.83}, "charges_of_unlike_sites_e": {"Co1": 0.23, "Co2": 0.12, "Co3": 0.22, "Ir1": -0.87, "Ir2": -0.88, "Ir3": -0.74}, "mean_basin_volumes_Å3": {"Cr": 9.3, "Co": 10.7, "Ir": 17.0}}, "ground_state": {"method": "r²SCAN", "program": "our DFT code", "energy_above_hull_meV_per_atom": 64, "magnetic_order": "ferrimagnetic"}, "run_times": {"this_property": ["Our DFT code, r²SCAN single point with Bader charges (8 atoms, 900 k-points, spin-polarised): 2.0 min on 16 vCPUs (AMD EPYC)."]}}